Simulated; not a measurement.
{"formula": "BiInTe2", "space_group": "R3m", "property": "point defect", "of": {"defect": "interstitial Bi"}, "method": {"name": "r²SCAN+rVV10 supercell at one k-point, searched from several starting structures in PBEsol, corrected for its size, and set against HSE06's band edges", "program": "VASP 6.6.1, with our DFT code for the band edges and the permittivity, and pydefect 0.10.1 for the correction", "known_error": "This sort of defect wasn't checked systematically, but donors' levels deeper than 0.1 eV were 0.4 eV from measured ones on average, and anion vacancies' 0.6 eV; formation energies were 0.5 eV off for Schottky and Frenkel pairs, nearly all in halides, and a like calculation of neutral oxygen vacancies was 0.8 eV off; those tests had no host whose gap r²SCAN closes."}, "caution": "Some of these results are doubtful; see the notes after them.", "structure": {"cell": {"a": 4.412, "c": 24.324}, "sites": [["Bi", "3a", 0, 0, 0], ["In", "3a", 0, 0, 0.1724], ["Te", "3a", 0, 0, 0.4075], ["Te", "3a", 0, 0, 0.5879]], "relaxed_in": "r²SCAN+rVV10", "starting_structure": "a calculated one from the Alexandria database"}, "values": {"host_band_gap_eV": 0.15, "stable_charges": [1, 0], "further_charges_may_be_stable": true, "transition_levels": [{"charges": "+1/0", "above_valence_band_eV": 0.15, "below_conduction_band_eV": 0.0, "kind": "shallow donor"}], "formation_energy_with_fermi_level_at_valence_band_top_eV": {"+1": 0.53, "0": 0.68}, "formation_energy_with_fermi_level_in_mid_gap_eV": 0.61, "growth_for_these_energies": {"favours_the_defect": "most", "chemical_potentials_from_elements_at_0_K_eV": {"Bi": -0.04}, "in_equilibrium_with": ["the phases into which the crystal would decompose, in its place", "solid InTe (structure by analogy)", "solid BiInTe from OQMD"]}}, "ground_state": {"method": "r²SCAN+rVV10", "program": "our DFT code", "energy_above_hull_meV_per_atom": 90, "magnetic_order": "none"}, "notes_on_the_results": {"notes": ["The perfect crystal gains by a distortion that a defect or a carrier set off in another calculation, so it is probably unstable at 0 K, and these numbers are for the undistorted form.", "Charges from +3 to +1 were calculated, in a supercell of 48 atoms whose images lie 12.3 Å apart. There, at one mean-value k-point, away from Γ, VASP relaxed 24 defect structures with PBEsol, and then, with r²SCAN+rVV10, the best at each charge that the defect held. A relaxation stops, often at its first step in the second functional, once it is predicted to gain under 4 meV more in the first or 8 meV in the second, and that gain is counted. One that runs out of steps may have up to 50 meV left. The size correction (after Kumagai and Oba) uses a static permittivity of 74 to 154 by axis, from our DFT code's perturbation theory with r²SCAN. That functional gives this crystal next to no gap, so the permittivity is a rough one, from a coarse k-mesh that avoids the points of high symmetry.", "Aligned by the mean electrostatic potential, HSE06's valence-band top lies 0.08 eV below r²SCAN+rVV10's, and its conduction-band bottom 0.10 eV above r²SCAN+rVV10's, whose bands overlap by 0.03 eV with the supercell's settings. Since its bands meet or nearly do, r²SCAN+rVV10's edges needn't be the same states as HSE06's, so whatever rests on them is rough. Spin–orbit coupling is left out, and may narrow that gap by up to about 1 eV. Unless it is said below, a deep level stays put while those edges move, so its depth changes by that edge's shift.", "The level (+1/0) is shallow: no supercell had that charge, and a hydrogen-like model with a calculated band mass of 0.22 free-electron masses binds it by under 0.01 eV.", "At a charge of +1, it has 3 In at 3.07 to 3.48 Å and 4 Te at 3.07 to 3.21 Å, and one In atom has moved 2.1 Å away from it.", "These energies put the crystal 90 meV per atom above its competing phases of other formulas, so it is taken as level with them, which narrows the chemical potentials' range or fixes them. From its element at 0 K, whatever else that would form, it costs 0.04 eV less.", "At a charge of +1 at least one starting structure didn't settle, or rearranged the whole cell, and is left out. No run was made at a charge of 0, so a deeper state there isn't ruled out. No run was made at a negative charge, since the search stops where PBEsol shows no level of the defect's own for more electrons, so such a state isn't ruled out. At charges of +3 and +1, eight of the structures began with this Bi exchanged with a nearby In. Low-lying results were relaxed at neighbouring charges too. The promising ones were relaxed with r²SCAN+rVV10 too, and were to count only where they lay over 0.05 eV below the best other structure. In VASP's runs with r²SCAN+rVV10, those led to a lower structure than the rest of the search did, by 0.34 eV at +1. At +1 this Bi has taken the place of one In, and lies 1.25 Å from that site. So the defect is there really Bi on In's site, with an interstitial In 3.07 Å away. At +1 that In has 4 Te at 3.03 to 3.56 Å, 2 In at 3.05 to 3.22 Å and 1 Bi at 3.07 Å. No barrier between the forms was calculated, so a higher one may persist, with other levels. With a shallow or a trapped carrier, the defect keeps the form that it has at the charge which binds that carrier. The distortions that might trap a carrier at +1 were sought only on the Bi and the atoms nearest it, which needn't include the displaced In. Once this Bi has the site of one In, and that atom lies about 4.6 Å away or more, the two are taken as separate defects, and aren't counted here. Those may together cost less.", "No growth is in equilibrium with so unstable a crystal. Its own atoms' chemical potentials are on average 0.09 eV higher than those that are used, and one element's may be many times that, which would shift the formation energies, but not the levels.", "Only its likeliest places were calculated, so a lower one may have been missed. With so narrow a gap in r²SCAN the bands are far from parabolic, so the band mass is rough, and so is a shallow level's depth. Only the nearest neighbours are listed, so longer bonds may be left out.", "The remaining notes are on the crystal's structure and ground state.", "Another structure of this formula, one built by analogy with a form of TlBiTe₂, in space group R-3m, lies 45 meV per atom below the crystal.", "The ground state's bands, in r²SCAN+rVV10, touch or overlap only slightly, and that functional can close a real gap."]}, "run_times": {"this_property": ["Our DFT code, r²SCAN single point, 2 runs (4 atoms): 5 s (75 k-points) and 28 s (1,728 k-points) on 4 vCPUs (AMD EPYC).", "Our DFT code, r²SCAN single point with band energies, 3 runs (4 atoms): from 10 s (392 k-points, bands at 11 k-points) to 20 s (392 k-points, bands at 181 k-points) on 4 vCPUs, summing to 42 s.", "Our DFT code, r²SCAN single point with band energies (4 atoms, 392 k-points, bands at 612 k-points): 17 s on 16 vCPUs (AMD EPYC).", "Our DFT code, HSE06 single point with band energies, 3 runs (4 atoms, 108 k-points): from 23 s (bands at 3 k-points) to 55 s (bands at 6 k-points) on 16 vCPUs (Intel Xeon), summing to 1.9 min.", "Our DFT code, r²SCAN DFPT permittivity and Born charges with their ground state (4 atoms, 64 k-points): 2.5 min on 4 vCPUs (Intel Xeon).", "Our DFT code, r²SCAN DFPT Γ-point phonons with their ground state (4 atoms, 64 k-points): 5.5 min on 4 vCPUs (Intel Xeon).", "pydefect, finite-size charge corrections, 28 runs: 2 to 4 s each on 4 vCPUs, summing to 79 s.", "Its runs, timed or not, include those on the perfect crystal, and any on an element, but not those behind its hull of competing phases."]}}